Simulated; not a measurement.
{"formula": "C12H10N2S2", "space_group": "P2_1", "property": "band gap", "method": {"name": "HSE06, without phonons or spin–orbit coupling, but for the values that name the coupling", "program": "dft", "known_error": ""}, "notes": ["Coordinates of k are in the reciprocal axes of the conventional cell."], "structure": {"cell": {"a": 5.431, "b": 7.451, "c": 13.935, "beta": 97.55}, "sites": [["C", "2a", 0.0211, 0, 0.2273], ["C", "2a", 0.0527, 0.8991, 0.0452], ["C", "2a", 0.0927, 0.9795, 0.3311], ["C", "2a", 0.1242, 0.8527, 0.4964], ["C", "2a", 0.1741, 0.1082, 0.1662], ["C", "2a", 0.1984, 0.4056, 0.9184], ["C", "2a", 0.2095, 0.3973, 0.2656], ["C", "2a", 0.2876, 0.2761, 0.2011], ["C", "2a", 0.3069, 0.0302, 0.3893], ["C", "2a", 0.3247, 0.9579, 0.4837], ["C", "2a", 0.3561, 0.5542, 0.2754], ["C", "2a", 0.4545, 0.0504, 0.7807], ["H", "2a", 0.0322, 0.899, 0.9662], ["H", "2a", 0.0491, 0.375, 0.3026], ["H", "2a", 0.0887, 0.7807, 0.5605], ["H", "2a", 0.1517, 0.775, 0.0699], ["H", "2a", 0.3015, 0.5259, 0.9461], ["H", "2a", 0.3115, 0.2896, 0.9438], ["H", "2a", 0.3251, 0.6661, 0.3219], ["H", "2a", 0.3163, 0.1536, 0.786], ["H", "2a", 0.4491, 0.1125, 0.3641], ["H", "2a", 0.4789, 0.9816, 0.5397], ["N", "2a", 0.1624, 0.4066, 0.8134], ["N", "2a", 0.1993, 0.0546, 0.0803], ["S", "2a", 0.0861, 0.3403, 0.6059], ["S", "2a", 0.4586, 0.8583, 0.8474]], "relaxed_in": "r²SCAN+rVV10", "starting_structure": "a measured one from the Crystallography Open Database"}, "values": {"band_gap_eV": 3.52, "gap_type": "direct", "valence_top_at": "zone-boundary point k = (0, 0.5, 0.5)", "conduction_bottom_at": "zone-boundary point k = (0, 0.5, 0.5)", "least_direct_gap_eV": 3.52, "band_gap_with_spin_orbit_eV": 3.52}, "ground_state": {"method": "r²SCAN+rVV10", "program": "dft", "energy_above_hull_meV_per_atom": 268, "band_gap_eV": 2.51, "magnetic_order": "none"}, "notes_on_the_results": {"notes": ["The conduction bands are as low at the zone-boundary point k = (0, 0.5, 0), to within 0.01 eV.", "Spin–orbit coupling doesn't change the gap in r²SCAN on this structure, and so is taken not to change HSE06's."]}, "run_times": {"this_property": ["HSE06 single point with band energies (52 atoms, 24 k-points, bands at 5 k-points): 43 s on 32 vCPUs (AMD EPYC).", "r²SCAN single point, 2 runs (52 atoms): 10 s (24 k-points) and 16 s (72 k-points) on 16 vCPUs.", "r²SCAN single point with band energies, 3 runs (52 atoms, 24 k-points): from 9 s (bands at 10 k-points) to 23 s (bands at 56 k-points) on 16 vCPUs (AMD EPYC), summing to 51 s.", "r²SCAN+SOC single point with band energies (52 atoms, 24 k-points, with a search for the band edges over many further k-points): 97 s on 16 vCPUs (AMD EPYC).", "Together these used 69 vCPU-minutes.", "Of these, the runs added for a study of the band edges with spin–orbit coupling (methods run: r²SCAN, r²SCAN+SOC) used 46 vCPU-minutes.", "A calculation may also rest on runs that weren't added for it."]}}